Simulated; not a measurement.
{"subject": "Diffusion of Ni along the Σ3 (112)[1-10] symmetric tilt boundary of Mo (bcc)", "series": ["Solutes and the host's own atoms diffusing along the Σ3 (112)[1-10] symmetric tilt boundary of Mo (bcc), in which the moving element changes", "Diffusion of Ni along grain boundaries of Mo (bcc), in which the boundary changes", "Diffusion of Ni along the Σ3 (112)[1-10] symmetric tilt boundary of metals, in which the host changes"], "method": "Plane-wave PAW r²SCAN, at a cutoff of 480 eV, with no spin–orbit coupling, zero-point energy, tunnelling or entropy. The periodic cell has 120 sites and one defect, 8.9 Å from its images. Its size is fixed, as are the atoms at its second boundary, 12.9 Å away. The perfect crystal's cell has 128 sites, and meshes that are about as dense. A learned potential proposed the defect's forms and the hops between them, some of several atoms at once, within about 4.5 Å of the boundary. An optimiser of ours then relaxed on r²SCAN's forces the forms that might be lowest, and the forms and saddles of the lowest routes, aiming at 0.03 eV/Å, on 6 k-points and with a Gaussian smearing of 0.25 eV. Hops in which atoms pass from site to site in a ring round the cell were left out. Each relaxed hop was traced from end to end, in steps that move no atom by more than about 1 Å, so a short one may have no points but its ends and its top. No frequencies were calculated. Each energy is a single point on 30 k-points, with a search for lower electronic states, extrapolated from a smearing of 0.15 eV. There the program solves a few k-points and interpolates to the rest, and the search's trials take a coarser mesh. The other methods are such single points on r²SCAN's deciding structures, on 30 k-points, scaled to their own volume of Mo: PBEsol (360 eV, lengths × 0.9932) and RPBE (360 eV, lengths × 1.008). Lengths, charges and moments are r²SCAN's. A route is a chain of hops that carries Ni on without end, at least partly along the named direction, and its migration barrier is its highest point over that defect's lowest form. A guest and its vacancy or extra atom travel together, within about half the cell's width, so routes on which they part are left out. Each activation energy counts from the lowest state in its own cell, so where the boundary binds the mover it can have a higher one than the crystal and still carry more. An activation energy adds the cost of forming that defect from the lowest state of Ni in the same cell, with the host's atoms taken from or given to the perfect crystal.", "known_errors": "In random cases without a gap, a second search, twice as hard and on another potential, changed the easiest direction's value by 0.03 eV on average (2% of the mean value), and by over 0.1 eV in 4 of 32, and the other direction's by 0.02 eV on average (1% of the mean value), and by over 0.1 eV in 3 of 32. In tests, mostly of metals' grain boundaries, a new search in a cell of about twice the area changed the easiest direction's value by 0.15 eV on average (8% of the mean value), and by over 0.1 eV in 7 of 12, and the other direction's by 0.13 eV on average (6% of the mean value), and by over 0.1 eV in 3 of 11. One ordered boundary or interface at 0 K isn't a real one, which is more disordered and has many routes.", "lab_check": "This sort missed its lab check, of activation energies in metals. Differences between guests in one metal were off by 0.41 eV, or 148% of their measured size. Differences between metals' self-diffusion were off by 0.50 eV, or 54% of their measured size. Most guests' measurements are of the triple product, which includes segregation, and were compared with the route's top over the guest in the perfect crystal. The median of three of our higher-energy boundaries stood for a polycrystal. Each was taken in its easiest direction, though a real polycrystal needs the harder ones too.", "clean_boundary": {"method": "r²SCAN", "crystal": "bcc", "sigma": 3, "disorientation_deg": 60.0, "energy_J_m2": 0.627, "excess_volume_A": 0.07, "work_of_separation_J_m2": 5.64, "roomiest_hole_radius_A": 1.95, "roomiest_hole_radius_in_the_bulk_A": 1.76, "repeat_in_coincidence_cells": 1, "found_by": "A search of 3,682 trials on interatomic potentials, ranked by the learned PET-MAD, varied the grains' slide, the boundary's number of atoms and its repeat, at the crystal's composition. r²SCAN relaxed the lowest candidates, and this is the lowest of those that ended soundly, or the simplest that ties with it."}, "in_the_perfect_crystal": [{"defect": "Ni on a site", "searched": {"PET-MAD": {"starts": 5, "forms": 1}, "r²SCAN": {"forms": 1}}, "forms": [{"form": "A", "Ni": {"neighbours_A": {"Mo": [2.73, 2.73, 2.73, 2.74, 2.74, 2.74, 2.74, 2.74, 3.09, 3.09, 3.1, 3.1, 3.1, 3.1]}, "next_atom_beyond_those_A": 4.44, "Voronoi_volume_A3": 15.5, "from_the_nearest_Mo_site_A": 0.01, "Bader_charge_e": -0.45, "moment_muB": -0.0}, "over_the_lowest_form_eV": {"r²SCAN": 0.0}}], "lowest_form_over_the_lowest_state_of_Ni_here_eV": {"r²SCAN": 0.0, "PBEsol": 0.0, "RPBE": 0.0}}, {"defect": "Ni in place of Mo, with one Mo vacancy", "searched": {"PET-MAD": {"starts": 25, "forms": 6, "paths": 13}, "r²SCAN": {"forms": 5, "paths": 2}}, "forms": [{"form": "A", "Ni": {"neighbours_A": {"Mo": [2.71, 2.71, 2.72, 2.72, 2.73, 2.73, 2.73, 3.08, 3.08, 3.08, 3.1, 3.1, 3.1]}, "next_atom_beyond_those_A": 4.43, "Voronoi_volume_A3": 16.8, "from_the_nearest_Mo_site_A": 0.01, "Bader_charge_e": -0.47, "moment_muB": -0.0}, "emptiest_Mo_site_before_it_was_emptied": {"neighbours_A": {"Mo": [2.73, 2.73, 2.73, 2.73, 2.73, 2.73, 2.73, 2.73, 3.15, 3.15, 3.15, 3.15, 3.15, 3.15]}, "next_atom_beyond_those_A": 4.46, "Voronoi_volume_A3": 15.6}, "nearest_atom_to_that_site_now_A": 2.66, "Ni_to_that_A": 2.73, "over_the_lowest_form_eV": {"r²SCAN": 0.0}}, {"form": "B", "Ni": {"neighbours_A": {"Mo": [2.7, 2.71, 2.71, 2.71, 2.74, 2.74, 2.74, 2.74, 3.08, 3.09, 3.09, 3.09, 3.12]}, "next_atom_beyond_those_A": 4.41, "Voronoi_volume_A3": 15.7, "from_the_nearest_Mo_site_A": 0.01, "Bader_charge_e": -0.54, "moment_muB": -0.0}, "emptiest_Mo_site_before_it_was_emptied": {"neighbours_A": {"Mo": [2.73, 2.73, 2.73, 2.73, 2.73, 2.73, 2.73, 2.73, 3.15, 3.15, 3.15, 3.15, 3.15, 3.15]}, "next_atom_beyond_those_A": 4.46, "Voronoi_volume_A3": 15.6}, "nearest_atom_to_that_site_now_A": 2.7, "Ni_to_that_A": 3.14, "over_the_lowest_form_eV": {"r²SCAN": 0.31}}], "lowest_form_over_the_lowest_state_of_Ni_here_eV": {"r²SCAN": 2.83, "PBEsol": 2.77, "RPBE": 2.55}, "main_hops": [{"hop": 1, "between_forms": ["A", "A"], "atoms_that_move_A": [["Ni", 2.74]], "Ni_at_the_top": {"neighbours_A": {"Mo": [2.62, 2.62, 2.62, 2.62, 2.62, 2.62]}, "next_atom_beyond_those_A": 3.37, "Voronoi_volume_A3": 18.7, "Bader_charge_e": -0.35, "moment_muB": 0.17}, "top_over_its_two_ends_eV": {"r²SCAN": [0.74, 0.74]}, "top_over_the_lowest_form_eV": {"r²SCAN": 0.74}}, {"hop": 2, "between_forms": ["A", "B"], "atoms_that_move_A": [["Mo", 2.63]], "Mo_at_the_top": {"neighbours_A": {"Mo": [2.58, 2.59, 2.73, 2.73, 2.75], "Ni": [2.61]}, "next_atom_beyond_those_A": 3.11, "Voronoi_volume_A3": 19.0, "Bader_charge_e": 0.18, "moment_muB": 0.0}, "top_over_its_two_ends_eV": {"r²SCAN": [1.22, 0.91]}, "top_over_the_lowest_form_eV": {"r²SCAN": 1.22}}], "lowest_route_in_any_direction": {"hops_in_a_repeat": 5, "repeat_A": 2.74, "highest_hop": 2, "migration_barrier_eV": {"r²SCAN": 1.22, "PBEsol": 1.09, "RPBE": 1.08}}}, {"defect": "Ni as an interstitial, or on a site beside an interstitial Mo atom", "searched": {"PET-MAD": {"starts": 62, "forms": 6, "paths": 277}, "r²SCAN": {"forms": 1, "paths": 1, "further_tops_looked_at": 6}}, "forms": [{"form": "A", "Ni": {"neighbours_A": {"Mo": [2.18, 2.18, 2.18, 2.18]}, "next_atom_beyond_those_A": 2.81, "Voronoi_volume_A3": 12.2, "from_the_nearest_Mo_site_A": 1.75, "Bader_charge_e": -0.78, "moment_muB": 0.0}, "over_the_lowest_form_eV": {"r²SCAN": 0.0}}], "lowest_form_over_the_lowest_state_of_Ni_here_eV": {"r²SCAN": 4.49, "PBEsol": 4.59, "RPBE": 4.41}, "main_hops": [{"hop": 1, "between_forms": ["A", "A"], "atoms_that_move_A": [["Ni", 2.21]], "Ni_at_the_top": {"neighbours_A": {"Mo": [2.11, 2.17, 2.19, 2.45, 2.48]}, "next_atom_beyond_those_A": 3.02, "Voronoi_volume_A3": 12.6, "Bader_charge_e": -0.74, "moment_muB": 0.0}, "top_over_its_two_ends_eV": {"r²SCAN": [0.07, 0.07]}, "top_over_the_lowest_form_eV": {"r²SCAN": 0.07}}], "lowest_route_in_any_direction": {"hops_in_a_repeat": 2, "repeat_A": 3.15, "highest_hop": 1, "migration_barrier_eV": {"r²SCAN": 0.07, "PBEsol": 0.06, "RPBE": 0.05}}}], "at_the_boundary": [{"defect": "Ni on a site", "searched": {"PET-MAD": {"starts": 20, "forms": 4}, "r²SCAN": {"forms": 3}}, "forms": [{"form": "A", "Ni": {"height_A": 1.43, "neighbours_A": {"Mo": [2.66, 2.66, 2.67, 2.67, 2.7, 2.74, 2.82, 2.82, 2.98, 3.08, 3.08, 3.12, 3.12]}, "next_atom_beyond_those_A": 3.86, "Voronoi_volume_A3": 15.4, "from_the_nearest_Mo_site_A": 0.09, "Bader_charge_e": -0.51, "moment_muB": -0.0}, "over_the_lowest_form_eV": {"r²SCAN": 0.0}}], "lowest_form_over_the_lowest_state_of_Ni_here_eV": {"r²SCAN": 0.0, "PBEsol": 0.0, "RPBE": 0.0}}, {"defect": "Ni in place of Mo, with one Mo vacancy", "searched": {"PET-MAD": {"starts": 111, "forms": 84, "paths": 168}, "r²SCAN": {"forms": 19, "paths": 12, "further_tops_looked_at": 2}}, "forms": [{"form": "A", "Ni": {"height_A": 1.38, "neighbours_A": {"Mo": [2.62, 2.63, 2.64, 2.7, 2.8, 2.8, 2.82, 2.94, 3.02, 3.03, 3.18, 3.18]}, "next_atom_beyond_those_A": 3.68, "Voronoi_volume_A3": 16.9, "from_the_nearest_Mo_site_A": 0.15, "Bader_charge_e": -0.48, "moment_muB": -0.0}, "emptiest_Mo_site_before_it_was_emptied": {"height_A": 1.36, "neighbours_A": {"Mo": [2.69, 2.71, 2.71, 2.72, 2.73, 2.73, 2.77, 2.77, 3.13, 3.14, 3.14, 3.17, 3.17]}, "next_atom_beyond_those_A": 3.85, "Voronoi_volume_A3": 15.9}, "nearest_atom_to_that_site_now_A": 2.57, "Ni_to_that_A": 2.58, "over_the_lowest_form_eV": {"r²SCAN": 0.0}}, {"form": "B", "Ni": {"height_A": 1.47, "neighbours_A": {"Mo": [2.58, 2.69, 2.69, 2.69, 2.7, 2.76, 2.8, 2.8, 2.98, 3.02, 3.02, 3.19, 3.2]}, "next_atom_beyond_those_A": 3.92, "Voronoi_volume_A3": 15.4, "from_the_nearest_Mo_site_A": 0.11, "Bader_charge_e": -0.52, "moment_muB": -0.0}, "emptiest_Mo_site_before_it_was_emptied": {"height_A": 1.36, "neighbours_A": {"Mo": [2.69, 2.71, 2.71, 2.72, 2.73, 2.73, 2.77, 2.77, 3.13, 3.14, 3.14, 3.17, 3.17]}, "next_atom_beyond_those_A": 3.85, "Voronoi_volume_A3": 15.9}, "nearest_atom_to_that_site_now_A": 2.54, "Ni_to_that_A": 5.23, "over_the_lowest_form_eV": {"r²SCAN": 0.02}}, {"form": "C", "Ni": {"height_A": 1.39, "neighbours_A": {"Mo": [2.64, 2.65, 2.65, 2.68, 2.71, 2.78, 2.82, 2.82, 2.96, 3.06, 3.06, 3.11, 3.12]}, "next_atom_beyond_those_A": 3.97, "Voronoi_volume_A3": 15.3, "from_the_nearest_Mo_site_A": 0.11, "Bader_charge_e": -0.55, "moment_muB": -0.0}, "emptiest_Mo_site_before_it_was_emptied": {"height_A": 1.36, "neighbours_A": {"Mo": [2.69, 2.71, 2.71, 2.72, 2.73, 2.73, 2.77, 2.77, 3.13, 3.14, 3.14, 3.17, 3.17]}, "next_atom_beyond_those_A": 3.85, "Voronoi_volume_A3": 15.9}, "nearest_atom_to_that_site_now_A": 2.56, "Ni_to_that_A": 3.79, "over_the_lowest_form_eV": {"r²SCAN": 0.06}}, {"form": "D", "Ni": {"height_A": 1.37, "neighbours_A": {"Mo": [2.62, 2.66, 2.66, 2.66, 2.69, 2.8, 2.8, 3.0, 3.07, 3.07, 3.11, 3.11]}, "next_atom_beyond_those_A": 3.79, "Voronoi_volume_A3": 16.8, "from_the_nearest_Mo_site_A": 0.11, "Bader_charge_e": -0.48, "moment_muB": -0.0}, "emptiest_Mo_site_before_it_was_emptied": {"height_A": 1.36, "neighbours_A": {"Mo": [2.69, 2.71, 2.71, 2.72, 2.73, 2.73, 2.77, 2.77, 3.13, 3.14, 3.14, 3.17, 3.17]}, "next_atom_beyond_those_A": 3.85, "Voronoi_volume_A3": 15.9}, "nearest_atom_to_that_site_now_A": 2.58, "Ni_to_that_A": 2.83, "over_the_lowest_form_eV": {"r²SCAN": 0.09}}, {"form": "E", "Ni": {"height_A": 2.63, "neighbours_A": {"Mo": [2.69, 2.69, 2.71, 2.71, 2.73, 2.75, 2.76, 3.02, 3.07, 3.07, 3.1, 3.11, 3.14]}, "next_atom_beyond_those_A": 4.41, "Voronoi_volume_A3": 16.7, "from_the_nearest_Mo_site_A": 0.03, "Bader_charge_e": -0.47, "moment_muB": -0.0}, "emptiest_Mo_site_before_it_was_emptied": {"height_A": 1.36, "neighbours_A": {"Mo": [2.69, 2.71, 2.71, 2.72, 2.73, 2.73, 2.77, 2.77, 3.13, 3.14, 3.14, 3.17, 3.17]}, "next_atom_beyond_those_A": 3.85, "Voronoi_volume_A3": 15.9}, "nearest_atom_to_that_site_now_A": 2.56, "Ni_to_that_A": 2.71, "over_the_lowest_form_eV": {"r²SCAN": 0.28}}, {"form": "F", "Ni": {"height_A": 1.44, "neighbours_A": {"Mo": [2.63, 2.64, 2.66, 2.7, 2.71, 2.81, 2.84, 2.97, 3.06, 3.07, 3.09, 3.11]}, "next_atom_beyond_those_A": 3.82, "Voronoi_volume_A3": 16.8, "from_the_nearest_Mo_site_A": 0.1, "Bader_charge_e": -0.51, "moment_muB": -0.0}, "emptiest_Mo_site_before_it_was_emptied": {"height_A": 2.61, "neighbours_A": {"Mo": [2.71, 2.71, 2.72, 2.73, 2.73, 2.73, 2.73, 2.76, 3.14, 3.14, 3.14, 3.14, 3.15, 3.19]}, "next_atom_beyond_those_A": 4.44, "Voronoi_volume_A3": 15.6}, "nearest_atom_to_that_site_now_A": 2.62, "Ni_to_that_A": 2.66, "over_the_lowest_form_eV": {"r²SCAN": 0.31}}, {"form": "G", "Ni": {"height_A": 2.65, "neighbours_A": {"Mo": [2.68, 2.68, 2.69, 2.69, 2.72, 2.72, 2.75, 2.76, 3.03, 3.04, 3.06, 3.1, 3.21]}, "next_atom_beyond_those_A": 4.38, "Voronoi_volume_A3": 15.4, "from_the_nearest_Mo_site_A": 0.08, "Bader_charge_e": -0.56, "moment_muB": 0.0}, "emptiest_Mo_site_before_it_was_emptied": {"height_A": 1.36, "neighbours_A": {"Mo": [2.69, 2.71, 2.71, 2.72, 2.73, 2.73, 2.77, 2.77, 3.13, 3.14, 3.14, 3.17, 3.17]}, "next_atom_beyond_those_A": 3.85, "Voronoi_volume_A3": 15.9}, "nearest_atom_to_that_site_now_A": 2.53, "Ni_to_that_A": 3.16, "over_the_lowest_form_eV": {"r²SCAN": 0.51}}, {"form": "H", "Ni": {"height_A": 1.4, "neighbours_A": {"Mo": [2.64, 2.66, 2.66, 2.68, 2.72, 2.77, 2.82, 2.83, 2.99, 3.05, 3.05, 3.09, 3.14]}, "next_atom_beyond_those_A": 3.76, "Voronoi_volume_A3": 15.4, "from_the_nearest_Mo_site_A": 0.12, "Bader_charge_e": -0.49, "moment_muB": -0.0}, "emptiest_Mo_site_before_it_was_emptied": {"height_A": 2.61, "neighbours_A": {"Mo": [2.71, 2.71, 2.72, 2.73, 2.73, 2.73, 2.73, 2.76, 3.14, 3.14, 3.14, 3.14, 3.15, 3.19]}, "next_atom_beyond_those_A": 4.44, "Voronoi_volume_A3": 15.6}, "nearest_atom_to_that_site_now_A": 2.64, "Ni_to_that_A": 4.33, "over_the_lowest_form_eV": {"r²SCAN": 0.56}}, {"form": "I", "Ni": {"height_A": 2.65, "neighbours_A": {"Mo": [2.67, 2.7, 2.7, 2.71, 2.71, 2.74, 2.78, 3.03, 3.04, 3.04, 3.08, 3.08, 3.21]}, "next_atom_beyond_those_A": 4.4, "Voronoi_volume_A3": 16.6, "from_the_nearest_Mo_site_A": 0.06, "Bader_charge_e": -0.48, "moment_muB": -0.0}, "emptiest_Mo_site_before_it_was_emptied": {"height_A": 2.61, "neighbours_A": {"Mo": [2.71, 2.71, 2.72, 2.73, 2.73, 2.73, 2.73, 2.76, 3.14, 3.14, 3.14, 3.14, 3.15, 3.19]}, "next_atom_beyond_those_A": 4.44, "Voronoi_volume_A3": 15.6}, "nearest_atom_to_that_site_now_A": 2.58, "Ni_to_that_A": 2.69, "over_the_lowest_form_eV": {"r²SCAN": 0.58}}], "lowest_form_over_the_lowest_state_of_Ni_here_eV": {"r²SCAN": 2.59, "PBEsol": 2.61, "RPBE": 2.36}, "main_hops": [{"hop": 1, "between_forms": ["A", "D"], "atoms_that_move_A": [["Ni", 2.68]], "Ni_at_the_top": {"height_A": 1.27, "neighbours_A": {"Mo": [2.58, 2.58, 2.6, 2.7, 2.7, 2.74, 2.94, 3.17, 3.17]}, "next_atom_beyond_those_A": 3.58, "Voronoi_volume_A3": 18.3, "Bader_charge_e": -0.39, "moment_muB": -0.0}, "top_over_its_two_ends_eV": {"r²SCAN": [0.53, 0.44]}, "top_over_the_lowest_form_eV": {"r²SCAN": 0.53}}, {"hop": 2, "between_forms": ["E", "F"], "atoms_that_move_A": [["Ni", 2.66]], "Ni_at_the_top": {"height_A": 1.93, "neighbours_A": {"Mo": [2.6, 2.62, 2.63, 2.63, 2.63, 2.65]}, "next_atom_beyond_those_A": 3.2, "Voronoi_volume_A3": 18.4, "Bader_charge_e": -0.38, "moment_muB": 0.0}, "top_over_its_two_ends_eV": {"r²SCAN": [0.7, 0.67]}, "top_over_the_lowest_form_eV": {"r²SCAN": 0.98}}, {"hop": 3, "between_forms": ["one that isn't listed", "F"], "atoms_that_move_A": [["Mo", 2.67]], "Mo_at_the_top": {"height_A": 2.52, "neighbours_A": {"Mo": [2.56, 2.62, 2.7, 2.77, 2.8, 2.98, 2.98, 3.2], "Ni": [2.71]}, "next_atom_beyond_those_A": 3.3, "Voronoi_volume_A3": 18.4, "Bader_charge_e": 0.12, "moment_muB": 0.0}, "top_over_the_lowest_form_eV": {"r²SCAN": 1.28}}, {"hop": 4, "between_forms": ["one that isn't listed", "D"], "atoms_that_move_A": [["Mo", 2.51]], "Mo_at_the_top": {"height_A": 2.05, "neighbours_A": {"Mo": [2.56, 2.62, 2.73, 2.73, 2.76], "Ni": [2.69]}, "next_atom_beyond_those_A": 3.13, "Voronoi_volume_A3": 19.0, "Bader_charge_e": 0.17, "moment_muB": 0.0}, "top_over_the_lowest_form_eV": {"r²SCAN": 1.28}}, {"hop": 5, "between_forms": ["G", "I"], "atoms_that_move_A": [["Mo", 2.55]], "Mo_at_the_top": {"height_A": 1.82, "neighbours_A": {"Mo": [2.56, 2.64, 2.74, 2.75, 2.76, 2.94, 3.15, 3.22], "Ni": [2.64]}, "next_atom_beyond_those_A": 3.51, "Voronoi_volume_A3": 18.7, "Bader_charge_e": 0.13, "moment_muB": 0.0}, "top_over_its_two_ends_eV": {"r²SCAN": [0.85, 0.78]}, "top_over_the_lowest_form_eV": {"r²SCAN": 1.36}}, {"hop": 6, "between_forms": ["H", "B"], "atoms_that_move_A": [["Mo", 2.64]], "Mo_at_the_top": {"height_A": 1.73, "neighbours_A": {"Mo": [2.64, 2.66, 2.69, 2.73, 2.74, 2.76, 3.08, 3.16, 3.18]}, "next_atom_beyond_those_A": 3.61, "Voronoi_volume_A3": 19.2, "Bader_charge_e": 0.1, "moment_muB": -0.0}, "top_over_its_two_ends_eV": {"r²SCAN": [0.87, 1.41]}, "top_over_the_lowest_form_eV": {"r²SCAN": 1.43}}], "lowest_route_along_[1-10]": {"hops_in_a_repeat": 10, "repeat_A": {"[1-10]": 4.46, "[11-1]": 0.0}, "highest_hop": 5, "migration_barrier_eV": {"r²SCAN": 1.36, "PBEsol": 1.23, "RPBE": 1.21}}, "lowest_route_along_[11-1]": {"hops_in_a_repeat": 7, "repeat_A": {"[1-10]": 0.0, "[11-1]": 2.73}, "highest_hop": 6, "migration_barrier_eV": {"r²SCAN": 1.43, "PBEsol": 1.31, "RPBE": 1.27}}}, {"defect": "Ni as an interstitial, or on a site beside an interstitial Mo atom", "searched": {"PET-MAD": {"starts": 124, "forms": 30, "paths": 615}, "r²SCAN": {"forms": 5, "paths": 6, "further_tops_looked_at": 43}}, "forms": [{"form": "A", "Ni": {"height_A": 0.0, "neighbours_A": {"Mo": [2.16, 2.23, 2.23, 2.41, 2.41, 2.58]}, "next_atom_beyond_those_A": 2.96, "Voronoi_volume_A3": 12.0, "from_the_nearest_Mo_site_A": 1.6, "Bader_charge_e": -0.88, "moment_muB": 0.0}, "over_the_lowest_form_eV": {"r²SCAN": 0.0}}, {"form": "B", "Ni": {"height_A": 0.02, "neighbours_A": {"Mo": [2.11, 2.13, 2.59, 2.59, 2.61, 2.67, 2.67, 2.73]}, "next_atom_beyond_those_A": 3.33, "Voronoi_volume_A3": 12.9, "from_the_nearest_Mo_site_A": 1.33, "Bader_charge_e": -0.78, "moment_muB": 0.0}, "over_the_lowest_form_eV": {"r²SCAN": 0.83}}], "lowest_form_over_the_lowest_state_of_Ni_here_eV": {"r²SCAN": 2.84, "PBEsol": 2.95, "RPBE": 2.84}, "main_hops": [{"hop": 1, "between_forms": ["A", "B"], "atoms_that_move_A": [["Ni", 1.6]], "Ni_at_the_top": {"height_A": 0.01, "neighbours_A": {"Mo": [2.11, 2.19, 2.37, 2.45, 2.69, 2.69]}, "next_atom_beyond_those_A": 2.87, "Voronoi_volume_A3": 12.9, "Bader_charge_e": -0.77, "moment_muB": -0.0}, "top_over_its_two_ends_eV": {"r²SCAN": [1.0, 0.17]}, "top_over_the_lowest_form_eV": {"r²SCAN": 1.0}}, {"hop": 2, "between_forms": ["B", "A"], "atoms_that_move_A": [["Ni", 2.48], ["Mo", 1.12]], "Ni_at_the_top": {"height_A": 0.87, "neighbours_A": {"Mo": [2.15, 2.17, 2.31, 2.33, 2.55]}, "next_atom_beyond_those_A": 2.71, "Voronoi_volume_A3": 12.5, "Bader_charge_e": -0.82, "moment_muB": 0.0}, "top_over_its_two_ends_eV": {"r²SCAN": [0.23, 1.06]}, "top_over_the_lowest_form_eV": {"r²SCAN": 1.06}}], "lowest_route_along_[1-10]": {"hops_in_a_repeat": 3, "repeat_A": {"[1-10]": 4.46, "[11-1]": 0.0}, "highest_hop": 1, "migration_barrier_eV": {"r²SCAN": 1.0, "PBEsol": 0.99, "RPBE": 0.94}}, "lowest_route_along_[11-1]": {"hops_in_a_repeat": 2, "repeat_A": {"[1-10]": 0.0, "[11-1]": 2.73}, "highest_hop": 2, "migration_barrier_eV": {"r²SCAN": 1.06, "PBEsol": 1.01, "RPBE": 0.97}}}], "result": {"in the perfect crystal": {"carried_in_r²SCAN_by": "Ni in place of Mo, with one Mo vacancy", "activation_energy_eV": {"r²SCAN": 4.04, "PBEsol": 3.86, "RPBE": 3.63}}, "along [1-10]": {"carried_in_r²SCAN_by": "Ni as an interstitial, or on a site beside an interstitial Mo atom", "activation_energy_eV": {"r²SCAN": 3.84, "PBEsol": 3.84, "RPBE": 3.57}}, "along [11-1]": {"carried_in_r²SCAN_by": "Ni as an interstitial, or on a site beside an interstitial Mo atom", "activation_energy_eV": {"r²SCAN": 3.9, "PBEsol": 3.91, "RPBE": 3.64}}, "segregation_energy_eV_negative_if_bound": {"r²SCAN": -0.43, "PBEsol": -0.41, "RPBE": -0.39}, "easiest_top_over_the_lowest_state_in_the_perfect_crystal_eV": {"r²SCAN": 3.41, "PBEsol": 3.42, "RPBE": 3.18}, "easiest_direction_less_the_perfect_crystal_eV": {"r²SCAN": -0.2, "PBEsol": -0.03, "RPBE": -0.05}, "agreement": "In r²SCAN the activation energy is lower along the boundary. In PBEsol and RPBE the difference is within 0.05 eV of zero. They span 0.17 eV, or 85% of the largest.", "with_the_segregation_energy_counted": {"about": "That difference plus the segregation energy is the change in the activation energy of the flux of Ni, while it's dilute and in equilibrium with the perfect crystal. A strongly bound one soon fills its sites, and then gains less.", "easiest_direction_less_the_perfect_crystal_eV": {"r²SCAN": -0.64, "PBEsol": -0.44, "RPBE": -0.44}, "agreement": "The methods agree on the sign. In r²SCAN, PBEsol and RPBE that flux has a lower activation energy along the boundary. They span 0.20 eV, or 31% of the largest."}, "log10_rates": {"about": "The common logarithm of (kT/h) exp(−E/kT), per second, with that activation energy as E. The prefactor is assumed, and entropies and correlation are left out, so it may be off by a few powers of ten.", "at_100_C": {"easiest direction": {"r²SCAN": -39.0, "PBEsol": -39.0, "RPBE": -35.3, "spread": 3.7}, "perfect crystal": {"r²SCAN": -41.7, "PBEsol": -39.2, "RPBE": -36.1, "spread": 5.6}}, "at_400_C": {"easiest direction": {"r²SCAN": -15.6, "PBEsol": -15.6, "RPBE": -13.6, "spread": 2.0}, "perfect crystal": {"r²SCAN": -17.1, "PBEsol": -15.8, "RPBE": -14.0, "spread": 3.1}}}}, "structures": {"of": "Ni as an interstitial, or on a site beside an interstitial Mo atom, at the boundary, relaxed in r²SCAN", "cell_A": [[8.9117, 0.0, 0.0], [4.4559, 8.186, 0.0], [0.0, 0.0, 25.8702]], "boundary_at_z_A": 12.94, "symbols": "Mo Mo Mo Mo Mo Mo Mo Mo Mo Mo Mo Mo Mo Mo Mo Mo Mo Mo Mo Mo Mo Mo Mo Mo Mo Mo Mo Mo Mo Mo Mo Mo Mo Mo Mo Mo Mo Mo Mo Mo Mo Mo Mo Mo Mo Mo Mo Mo Mo Mo Mo Mo Mo Mo Mo Mo Mo Mo Mo Mo Mo Mo Mo Mo Mo Mo Mo Mo Mo Mo Mo Mo Mo Mo Mo Mo Mo Mo Mo Mo Mo Mo Mo Mo Mo Mo Mo Mo Mo Mo Mo Mo Mo Mo Mo Mo Mo Mo Mo Mo Mo Mo Mo Mo Mo Mo Mo Mo Mo Mo Mo Mo Mo Mo Mo Mo Mo Mo Mo Mo Ni", "lowest_form_A": [[2.23, 0.47, 0.0], [0.0, 2.27, 1.36], [0.0, 2.27, 24.51], [6.68, 0.47, 0.0], [4.46, 2.27, 1.36], [4.46, 2.27, 24.51], [6.68, 3.2, 0.0], [4.46, 5.0, 1.36], [4.46, 5.0, 24.51], [6.68, 5.92, 0.0], [4.46, 7.73, 1.36], [4.46, 7.73, 24.51], [11.14, 3.2, 0.0], [8.91, 5.0, 1.36], [8.91, 5.0, 24.51], [11.14, 5.92, 0.0], [8.91, 7.73, 1.36], [8.91, 7.73, 24.51], [2.23, 1.37, 2.6], [-0.0, 0.44, 3.88], [2.22, 2.26, 5.16], [-0.0, 1.36, 6.44], [2.22, 0.45, 7.72], [-0.0, 2.29, 8.97], [2.19, 1.37, 10.27], [-0.0, 0.6, 11.49], [2.18, 2.28, 12.94], [-0.0, 0.6, 14.39], [2.19, 1.37, 15.6], [-0.0, 2.29, 16.9], [2.22, 0.45, 18.15], [-0.0, 1.35, 19.43], [2.22, 2.26, 20.72], [-0.0, 0.44, 21.99], [2.23, 1.37, 23.27], [6.68, 1.37, 2.6], [4.45, 0.44, 3.88], [6.68, 2.26, 5.16], [4.45, 1.36, 6.44], [6.68, 0.45, 7.74], [4.45, 2.27, 8.99], [6.66, 1.36, 10.29], [4.3, 0.51, 11.52], [6.61, 2.31, 12.94], [4.3, 0.51, 14.35], [6.66, 1.36, 15.58], [4.44, 2.27, 16.88], [6.68, 0.45, 18.13], [4.45, 1.36, 19.43], [6.68, 2.26, 20.72], [4.45, 0.44, 21.99], [6.68, 1.37, 23.27], [6.68, 4.1, 2.6], [4.45, 3.17, 3.88], [6.68, 4.99, 5.16], [4.45, 4.09, 6.43], [6.68, 3.17, 7.72], [4.46, 4.97, 8.96], [6.72, 4.04, 10.27], [4.43, 3.18, 11.55], [6.73, 4.98, 12.94], [4.43, 3.17, 14.32], [6.72, 4.04, 15.61], [4.46, 4.97, 16.92], [6.68, 3.17, 18.15], [4.45, 4.08, 19.44], [6.68, 4.99, 20.72], [4.45, 3.17, 21.99], [6.68, 4.1, 23.27], [6.68, 6.83, 2.6], [4.45, 5.9, 3.88], [6.68, 7.72, 5.15], [4.45, 6.82, 6.44], [6.69, 5.9, 7.72], [4.44, 7.73, 9.01], [6.68, 6.81, 10.28], [4.58, 5.73, 11.36], [6.56, 7.67, 12.94], [4.58, 5.73, 14.5], [6.68, 6.81, 15.6], [4.44, 7.73, 16.86], [6.68, 5.9, 18.16], [4.45, 6.82, 19.43], [6.68, 7.72, 20.72], [4.45, 5.9, 21.99], [6.68, 6.83, 23.27], [11.14, 4.1, 2.6], [8.91, 3.17, 3.88], [11.13, 5.0, 5.16], [8.91, 4.09, 6.44], [11.13, 3.18, 7.72], [8.92, 5.01, 9.01], [11.12, 4.09, 10.31], [8.89, 3.21, 11.55], [11.1, 4.92, 12.94], [8.88, 3.2, 14.32], [11.12, 4.09, 15.57], [8.91, 5.01, 16.86], [11.13, 3.18, 18.15], [8.91, 4.09, 19.43], [11.13, 5.0, 20.72], [8.91, 3.17, 21.99], [11.14, 4.1, 23.27], [11.14, 6.83, 2.6], [8.91, 5.9, 3.88], [11.14, 7.72, 5.16], [8.91, 6.82, 6.44], [11.14, 5.91, 7.74], [8.9, 7.73, 9.0], [11.14, 6.83, 10.34], [8.89, 5.92, 11.56], [10.61, 7.9, 12.94], [8.89, 5.91, 14.31], [11.13, 6.83, 15.54], [8.9, 7.73, 16.87], [11.14, 5.91, 18.13], [8.91, 6.82, 19.43], [11.14, 7.72, 20.71], [8.91, 5.9, 21.99], [11.14, 6.83, 23.27], [-0.78, -1.16, 12.93]], "top_of_the_easiest_route_A": [[2.23, 0.47, 0.0], [0.0, 2.27, 1.36], [0.0, 2.27, 24.51], [6.68, 0.47, 0.0], [4.46, 2.27, 1.36], [4.46, 2.27, 24.51], [6.68, 3.2, 0.0], [4.46, 5.0, 1.36], [4.46, 5.0, 24.51], [6.68, 5.92, 0.0], [4.46, 7.73, 1.36], [4.46, 7.73, 24.51], [11.14, 3.2, 0.0], [8.91, 5.0, 1.36], [8.91, 5.0, 24.51], [11.14, 5.92, 0.0], [8.91, 7.73, 1.36], [8.91, 7.73, 24.51], [2.23, 1.34, 2.6], [-0.01, 0.39, 3.88], [2.22, 2.19, 5.16], [-0.01, 1.26, 6.44], [2.21, 0.32, 7.71], [-0.01, 2.13, 8.99], [2.17, 1.19, 10.25], [-0.08, 0.25, 11.56], [2.17, 1.96, 12.84], [-0.06, 0.65, 14.26], [2.19, 1.51, 15.56], [0.0, 2.41, 16.86], [2.22, 0.57, 18.13], [0.0, 1.46, 19.42], [2.23, 2.34, 20.7], [-0.0, 0.5, 21.98], [2.23, 1.4, 23.27], [6.68, 1.34, 2.6], [4.45, 0.39, 3.88], [6.68, 2.19, 5.16], [4.45, 1.26, 6.44], [6.67, 0.32, 7.72], [4.45, 2.13, 8.98], [6.66, 1.21, 10.27], [4.3, 0.26, 11.45], [6.72, 2.63, 13.02], [4.33, 0.74, 14.3], [6.67, 1.56, 15.61], [4.46, 2.42, 16.86], [6.68, 0.57, 18.12], [4.45, 1.46, 19.42], [6.68, 2.34, 20.7], [4.46, 0.5, 21.98], [6.68, 1.4, 23.27], [6.68, 4.07, 2.6], [4.45, 3.12, 3.88], [6.68, 4.92, 5.16], [4.45, 3.99, 6.44], [6.68, 3.06, 7.72], [4.44, 4.85, 9.01], [6.71, 3.93, 10.29], [4.47, 2.94, 11.56], [6.76, 5.09, 12.95], [4.45, 3.42, 14.29], [6.72, 4.26, 15.62], [4.46, 5.15, 16.86], [6.68, 3.31, 18.15], [4.45, 4.19, 19.42], [6.68, 5.08, 20.7], [4.46, 3.23, 21.98], [6.68, 4.13, 23.27], [6.68, 6.8, 2.6], [4.45, 5.85, 3.88], [6.68, 7.65, 5.16], [4.44, 6.71, 6.45], [6.67, 5.78, 7.72], [4.43, 7.58, 9.01], [6.66, 6.64, 10.28], [4.52, 5.63, 11.52], [6.62, 7.61, 12.88], [4.58, 6.07, 14.36], [6.71, 6.97, 15.57], [4.44, 7.88, 16.85], [6.69, 6.04, 18.14], [4.46, 6.92, 19.42], [6.68, 7.8, 20.7], [4.46, 5.96, 21.98], [6.68, 6.86, 23.27], [11.14, 4.07, 2.6], [8.91, 3.12, 3.88], [11.13, 4.92, 5.16], [8.9, 3.99, 6.45], [11.13, 3.05, 7.72], [8.91, 4.86, 9.02], [11.14, 3.89, 10.29], [8.89, 2.98, 11.52], [11.11, 4.4, 12.88], [8.91, 3.38, 14.32], [11.14, 4.24, 15.58], [8.93, 5.16, 16.84], [11.14, 3.3, 18.13], [8.92, 4.19, 19.42], [11.14, 5.07, 20.7], [8.91, 3.23, 21.98], [11.14, 4.13, 23.26], [11.14, 6.8, 2.6], [8.9, 5.85, 3.88], [11.13, 7.65, 5.16], [8.91, 6.72, 6.44], [11.13, 5.78, 7.74], [8.9, 7.58, 8.97], [11.12, 6.65, 10.31], [8.97, 5.75, 11.58], [10.81, 8.46, 12.94], [8.97, 6.13, 14.26], [11.14, 7.0, 15.54], [8.92, 7.88, 16.85], [11.14, 6.04, 18.13], [8.92, 6.92, 19.42], [11.14, 7.8, 20.7], [8.91, 5.95, 21.98], [11.14, 6.86, 23.26], [-1.72, -1.66, 12.95]]}, "run_times": ["search for forms and paths on the learned potential PET-MAD, 30 runs (119 to 129 atoms): 3 to 3,895 s each on 8 vCPUs (AMD EPYC, Intel Xeon).", "search for forms and paths on the learned potential PET-MAD, 3 runs (119 to 129 atoms): 2 to 3,098 s each on 16 vCPUs (AMD EPYC, AMD EPYC 9755).", "force constants on the learned potential PET-MAD, from which DFT's optimiser starts, 22 runs (119 to 121 atoms): 38 to 86 s each on 8 vCPUs (AMD EPYC, Intel Xeon).", "r²SCAN relaxations of forms, paths and saddles in the DFT code, 28 runs (119 to 121 atoms): 23 to 282 s each on one H100.", "r²SCAN single point, with a search for lower electronic states, in the DFT code, 27 runs (119 to 129 atoms): 25 to 72 s each on one H100.", "PBEsol stresses of the perfect crystal, for its lattice, in the DFT code (1 atoms): 5 s on 16 vCPUs (AMD EPYC).", "PBEsol single point, with a search for lower electronic states, in the DFT code, 14 runs (119 to 129 atoms): 21 to 28 s each on one H100.", "RPBE stresses of the perfect crystal, for its lattice, in the DFT code (1 atoms): 4 s on 16 vCPUs (AMD EPYC).", "RPBE single point, with a search for lower electronic states, in the DFT code, 14 runs (119 to 129 atoms): 18 to 35 s each on one H100.", "r²SCAN single point, with a search for lower electronic states, in the DFT code, 2 runs (120 to 128 atoms): 445 to 871 s each on 16 vCPUs (Intel Xeon, Intel Xeon 6975P-C).", "r²SCAN relaxations of forms, paths and saddles in the DFT code, 12 runs (127 to 129 atoms): 460 to 16,765 s each on 16 vCPUs (AMD EPYC, AMD EPYC 9755, Intel Xeon, Intel Xeon 6975P-C, Intel Xeon Platinum 8488C).", "r²SCAN relaxations of forms, paths and saddles in the DFT code, in which at least one calculation stopped for want of memory: 6,796 s on 16 vCPUs (Intel Xeon 6975P-C).", "r²SCAN relaxations of forms, paths and saddles in the DFT code (129 atoms): 4,226 s on 32 vCPUs (AMD EPYC 9755).", "PBEsol single point, with a search for lower electronic states, in the DFT code (128 atoms): 26 s on one H200.", "RPBE single point, with a search for lower electronic states, in the DFT code (128 atoms): 15 s on one H200."]}